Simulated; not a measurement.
{"formula": "Nd6Si4S17", "space_group": "P-1", "property": "band gap under pressure", "method": {"name": "r²SCAN, from cells of slightly less and more volume with the shape and atoms relaxed, at 0 K", "program": "our DFT code", "known_error": "In our tests of r²SCAN on nine mostly stiff crystals without moments, the gap's dE/d ln V was on average 1.0 eV from the measured one and its dE/dP 7 meV per GPa, though a soft crystal's error per GPa can be many times that; none of those tests used our PAW files with 4f in the core."}, "notes": ["With 4f held in the core, the band edges are those of the other electrons, and the real crystal may have a 4f level between them.", "The remaining notes are on the crystal's structure and ground state.", "Nd is calculated as trivalent, with its 4f electrons held in the core, so their moment and levels are left out. Its PAW file is pslibrary's, regenerated with an added f projector that was set by agreement with VASP.", "The gap in r²SCAN is usually too narrow, but the 4f levels that are left out, above all Pr's and Tb's, can really lie inside a wide gap, and make the real one narrower still."], "caution": "Some of these results are doubtful; see the notes after them.", "values": {"gap_slope_with_pressure_meV_per_GPa": -8.7, "gap_slope_with_log_volume_eV": 0.45, "least_direct_gap_slope_with_log_volume_eV": 0.2, "hydrostatic_bulk_modulus_GPa": 51.4}, "structure": {"cell": {"a": 8.988, "b": 9.967, "c": 14.271, "alpha": 82, "beta": 87.27, "gamma": 89.18}, "sites": [["Nd", "2i", 0.0153, 0.2665, 0.4635], ["Nd", "2i", 0.0861, 0.5799, 0.1657], ["Nd", "2i", 0.1054, 0.8848, 0.8154], ["Nd", "2i", 0.3348, 0.9108, 0.3424], ["Nd", "2i", 0.366, 0.5624, 0.6766], ["Nd", "2i", 0.4486, 0.2381, 0.0018], ["Si", "2i", 0.232, 0.9388, 0.0992], ["Si", "2i", 0.2497, 0.0006, 0.5837], ["Si", "2i", 0.2497, 0.5597, 0.9229], ["Si", "2i", 0.278, 0.5565, 0.3931], ["S", "2i", 0.011, 0.8737, 0.1152], ["S", "2i", 0.0158, 0.9942, 0.6219], ["S", "2i", 0.0409, 0.6491, 0.9518], ["S", "2i", 0.0643, 0.6431, 0.72], ["S", "2i", 0.1102, 0.7007, 0.3439], ["S", "2i", 0.1851, 0.4794, 0.5303], ["S", "2i", 0.2494, 0.1144, 0.1682], ["S", "2i", 0.2553, 0.3838, 0.852], ["S", "2i", 0.2986, 0.8078, 0.5417], ["S", "2i", 0.3093, 0.4132, 0.2995], ["S", "2i", 0.3053, 0.1339, 0.4606], ["S", "2i", 0.3204, 0.9824, 0.9569], ["S", "2i", 0.3406, 0.5007, 0.0565], ["S", "2i", 0.3541, 0.032, 0.7069], ["S", "2i", 0.3693, 0.7826, 0.1661], ["S", "2i", 0.3806, 0.7121, 0.8386], ["S", "2i", 0.484, 0.653, 0.3985]], "relaxed_in": "r²SCAN", "starting_structure": "a calculated one from the Materials Project"}, "ground_state": {"method": "r²SCAN", "program": "our DFT code", "energy_above_hull_meV_per_atom": 9, "band_gap_eV": 2.83, "magnetic_order_without_4f_moments": "none"}, "notes_on_the_results": {"notes": ["With 2% less and more volume (steps of 0.02 in ln V), and the shape and atoms relaxed, the pressure changes by +1.08 and −0.98 GPa, which is a bulk modulus of 51.4 GPa. Each 1% of volume changes a by 0.40%, b by 0.29% and c by 0.31%, and the angles too.", "The r²SCAN gap changes by −12 meV when squeezed and by +5 meV when stretched, so dE/d ln V is 0.45 eV and dE/dP is −8.7 meV per GPa. The two sides differ, so that slope is rough.", "The least direct gap changes by −6 meV when squeezed and by +2 meV when stretched, so its dE/d ln V is 0.20 eV and its dE/dP is −3.9 meV per GPa. The two sides differ, so that slope is rough.", "A slope of under 1 eV in the volume is within the method's error, so even its sign is unsure."]}, "run_times": {"this_property": ["Our DFT code, r²SCAN relaxation in a fixed cell, 11 runs (54 atoms, 36 k-points): from 56 s (3 steps) to 4.3 min (5 steps) on 16 vCPUs, summing to 21 min.", "Our DFT code, r²SCAN single point with band energies, 3 runs (54 atoms, 8 k-points, bands at 45 k-points): 40 to 44 s each on 16 vCPUs (AMD EPYC), summing to 2.1 min.", "Together these used 6.2 vCPU-hours."]}}